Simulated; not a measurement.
{"formula": "Cu4AgZn2", "space_group": "Immm", "property": "electric field gradients and quadrupole couplings", "method": {"name": "r²SCAN", "program": "dft", "known_error": "In our tests on 74 crystals, 83 quadrupole couplings of various elements lay typically 10% from the measured ones, and within 25% four times in five, though small ones can be far off."}, "notes": ["The gradients are for atoms at rest. Vzz is the tensor's principal value of largest size. A coupling is the size of eQVzz/h, for the isotope's tabulated quadrupole moment Q (Stone, IAEA, INDC(NDS)-0833, 2021). A site's number counts its element's sites in the structure's order."], "caution": "Some of these results are doubtful; see the notes after them.", "values": {"sites": {"Cu1": {"Vzz_1e21_V_per_m2": -1.63, "asymmetry": 0.46, "Vzz_axis": "along c (towards a neighbouring Ag)", "isotope": "63Cu", "quadrupole_coupling_size_MHz": 8.66, "highest_NQR_line_MHz": 4.48}, "Cu2": {"Vzz_1e21_V_per_m2": -1.29, "asymmetry": 0.7, "Vzz_axis": "along b", "isotope": "63Cu", "quadrupole_coupling_size_MHz": 6.86, "highest_NQR_line_MHz": 3.7}, "Ag": {"Vzz_1e21_V_per_m2": 5.57, "asymmetry": 0.7}, "Zn": {"Vzz_1e21_V_per_m2": 3.63, "asymmetry": 0.39, "isotope": "67Zn", "quadrupole_coupling_size_MHz": 10.7, "highest_NQR_line_MHz": 3.12}}}, "structure": {"cell": {"a": 2.611, "b": 4.023, "c": 17.588}, "sites": [["Cu", "4i", 0, 0, 0.1474], ["Cu", "4j", 0.5, 0, 0.2717], ["Ag", "2a", 0, 0, 0], ["Zn", "4i", 0, 0, 0.4047]], "relaxed_in": "r²SCAN", "starting_structure": "a calculated one from the Alexandria database"}, "ground_state": {"method": "r²SCAN", "program": "dft", "energy_above_hull_meV_per_atom": 76, "magnetic_order": "none"}, "notes_on_the_results": {"notes": ["By Löwdin's projections, Cu1's d orbitals hold 9.82 electrons, and dxy + dx²−y² − (dxz + dyz)/2 − dz² is 0.00, with z along the axis of Vzz; Cu2's d orbitals hold 9.81 electrons, and dxy + dx²−y² − (dxz + dyz)/2 − dz² is +0.01, with z along the axis of Vzz. These counts move charge from anions to cations, so they compare only between sites with like neighbours, and to about 0.03 electron. A positive imbalance makes Vzz more positive, but uneven p orbitals, which aren't counted, often outweigh it.", "At Ag and Zn, a coarser mesh of k-points may change the gradient by up to a quarter, or by 0.04 × 10²¹ V/m² where it is small."]}, "run_times": {"this_property": ["r²SCAN single point with electric field gradients, 2 runs (7 atoms): 18 s (2,160 k-points) and 30 s (5,145 k-points) on 16 vCPUs (AMD EPYC).", "r²SCAN single point (7 atoms, 960 k-points): 33 s on 4 vCPUs (AMD EPYC).", "Together these used 15 vCPU-minutes."]}}